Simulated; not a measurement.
{"fragment": "Ta(CH3O)4", "formula": "TaC4H12O4", "face": "ε-TaN(10-11)", "about": "Part of a network of reactions for the thermal atomic layer deposition of TaN on itself. The slab was cut from the crystal at rev-vdW-DF2's lattice (a = 5.210, c = 2.913 Å), and is 9.2 Å thick, with its lowest 58% of atoms held and N outermost. In rev-vdW-DF2 it had the lowest surface energy of 12 endings with the film's own formula, of 4 low-index faces that aren't polar, each in its smallest cell. In rev-vdW-DF2's tests of this slab with Cl, CO and an adatom, a finer k-mesh than the energies' moved an energy of adsorption by up to 0.02 eV (0.7%), a wider cell (where the site was the same) by 0.006 eV (0.3%), and more held layers by 0.03 eV (1.1%), where the percentages are of those energies' mean size. Vibrations are taken on a rigid slab, so by the reduced mass the stretch of a bond to one of its N, other than H's, can be a quarter or more too low. The film is taken to be this form of the crystal, though it may grow in another, or be amorphous.", "method": "Plane-wave PAW DFT. rev-vdW-DF2 made the structures and vibrations, from starts that learned potentials proposed, and r²SCAN+rVV10, optB88-vdW and RPBE are single points on those structures. optB88-vdW is close kin to rev-vdW-DF2, so their agreement shows little, and RPBE has no dispersion, so it binds large fragments too weakly. A star marks what is adsorbed. Each fragment is alone in its cell on a clean face, where a film that grows is crowded and rough. Energies are electronic, with no zero-point energy unless they say so. The slab is Ta48N48, with its lowest 56 atoms held, in a cell of 1.12 nm² by 27.5 Å, with a dipole correction. Its k-mesh is 2×2 shifted for structures and 3×3 shifted for energies, which are extrapolated from a Gaussian smearing of 0.2 eV. Each energy had a search for lower electronic states. rev-vdW-DF2's also tested for a magnet, and the other methods have spin only where it found one. Free molecules and solids were relaxed in rev-vdW-DF2 too, in cells and meshes of their own, and each method has one cutoff for them and the slab. Atoms count as bonded within 1.22 times the sum of their covalent radii plus 0.1 Å, and hollows of different stacking aren't told apart. Wavenumbers are with the slab held still, so by the reduced mass the stretch of a bond to one of its atoms is too low, by up to about half where that atom is much the lighter.", "search": "The learned potential PET-MAD relaxed 112 starts, which were made by docking it at random sites. It then tried 96 changes to the lowest. Another learned potential relaxed 144 more starts. DFT relaxed 5 of the proposed structures.", "known_errors": ["Against 9 binding energies of H, O and small molecules on Ru, Rh and Ir, derived from measurements, the mean absolute error was 0.33 eV (29% of the mean size) in rev-vdW-DF2, 0.49 (43%) in r²SCAN+rVV10, 0.33 (29%) in optB88-vdW and 0.29 (25%) in RPBE. In rev-vdW-DF2, all of them were too strong. RPBE's error is mostly that of NH₃ and two alkanes, which it binds too weakly or not at all. In rev-vdW-DF2, 7 differences between them of over 0.2 eV (0.61 on average) were 25% off, and 100% had the right sign. So rev-vdW-DF2 missed our pass mark (0.2 eV and 25%, with differences under 50% off and 85% right in sign). Trends between faces are barely tested. No measured case had a halogen, a precursor or a large ligand, or was on Mo or a compound.", "In all 26 whole reactions that were checked against tabulated enthalpies (of metal halides, carbonyls and RuO₄), all four methods put the way from the gaseous precursor to the film too far uphill, by a mean 1.6 to 1.9 eV a molecule (47% to 57% of the mean size). Their spread doesn't show this error, and how it's shared among the steps is unknown.", "A random 75 early fragments were searched again, about three times as hard and from another seed. In rev-vdW-DF2 that found a state over 0.1 eV lower (3% of a mean formation energy) in 6 of them, by at most 0.8 eV. The larger ones among them had had about 50 to 65 starts on PET-MAD, where later ones have 112."], "first_starts_that_became_something_else_on_PET-MAD": {"Ta(CH3O)3* + CH3O*": 6}, "formation_energy_eV": {"reaction": "Ta(solid) + 4 CH4(g) + 4 H2O(g) → Ta(CH3O)4* + 6 H2(g)", "rev-vdW-DF2": -2.77, "r²SCAN+rVV10": -2.93, "optB88-vdW": -3.37, "RPBE": 0.32, "range": "3.69 eV, 157% of their mean size (0.60 eV without RPBE)", "signs": "differ, but only by RPBE's"}, "in_rev-vdW-DF2": {"bonded": "Ta to 1 N and 4 Ta; O to 1 Ta (×3)", "bonds_to_the_slab_Å": {"Ta1–N(s)": [2.18], "Ta1–Ta(s)": [2.78, 3.01, 3.3, 3.36], "O6–Ta(s)": [2.13], "O16–Ta(s)": [2.11], "O21–Ta(s)": [2.09]}, "own_bonds_Å": {"Ta1–O6": 2.07, "C2–O6": 1.44, "Ta1–O11": 1.9, "C7–O11": 1.41, "Ta1–O16": 2.11, "C12–O16": 1.43, "Ta1–O21": 2.19, "C17–O21": 1.44}, "bader_charge_e": -0.57, "bader_charges_e": {"Ta1": 1.91, "C2": 0.48, "O6": -1.16, "C7": 0.52, "O11": -1.12, "C12": 0.47, "O16": -1.16, "C17": 0.46, "O21": -1.18}, "work_function_eV": {"clean": 4.28, "with_it": 3.18}, "d_band_centre_of_the_bonded_atoms_when_clean_eV": 0.9, "largest_move_of_a_slab_atom_Å": 0.15, "wavenumbers_cm-1": "54 66 82 88 95 104 125 132 134 157 160 167 184 189 198 218 251 264 289 305 321 342 383 412 421 488 511 984 991 1019 1073 1120 1126 1127 1130 1134 1142 1151 1152 1404 1410 1412 1414 1417 1424 1426 1428 1431 1432 1440 1448 2832 2909 2916 2922 2934 2975 2989 2991 2993 3004 3010 3020", "poses_and_their_eV_above_it_on_the_structures_mesh": [["Ta to 1 N and 4 Ta; O to 1 Ta (×3)", 0.0], ["Ta to 1 N and 4 Ta; O to 1 Ta (×3)", 0.19], ["Ta to 2 N and 4 Ta; O to 1 Ta (×3)", 0.52], ["Ta to 2 N and 4 Ta; O to 1 Ta (×2); O to 2 Ta", 0.52]], "structure_Å": "Ta1 0.00 0.00 1.35; C2 -2.76 0.85 2.42; H3 -3.72 0.32 2.55; H4 -2.16 0.75 3.34; H5 -2.96 1.91 2.22; O6 -2.06 0.26 1.32; C7 2.82 0.16 2.75; H8 3.27 -0.43 1.92; H9 3.07 -0.32 3.70; H10 3.24 1.18 2.73; O11 1.42 0.21 2.60; C12 -1.76 -2.42 2.38; H13 -1.69 -3.51 2.50; H14 -1.69 -1.94 3.37; H15 -2.73 -2.17 1.91; O16 -0.67 -1.99 1.57; C17 0.01 2.95 2.66; H18 -0.79 3.69 2.84; H19 0.12 2.31 3.55; H20 0.95 3.48 2.46; O21 -0.35 2.15 1.52; Ta(s) 0.87 0.27 -1.28; Ta(s) -2.54 0.22 -0.76; Ta(s) -0.32 2.82 -0.45; Ta(s) -0.41 -2.35 -0.49; N(s) 1.28 -1.26 0.12"}, "run_times": ["a search for a fragment's poses with the learned potential PET-MAD (117 atoms): 2,493 s on 16 vCPUs (Intel Xeon).", "relaxations with a learned potential, and not DFT (117 atoms): 45 s on one shared H100.", "rev-vdW-DF2 relaxation of a slab, 6 runs (96 to 117 atoms): 72 to 1,011 s each on 16 vCPUs (AMD EPYC, Intel Xeon).", "rev-vdW-DF2 single point on a slab, with a search for lower electronic states, 3 runs (96 to 117 atoms): 88 to 1,433 s each on 16 vCPUs (AMD EPYC, Intel Xeon).", "r²SCAN+rVV10 single point on a slab, with a search for lower electronic states, 2 runs (96 to 117 atoms): 280 to 793 s each on 16 vCPUs (AMD EPYC, Intel Xeon).", "optB88-vdW single point on a slab, with a search for lower electronic states, 2 runs (96 to 117 atoms): 127 to 181 s each on 16 vCPUs (AMD EPYC, Intel Xeon).", "RPBE single point on a slab, with a search for lower electronic states, 2 runs (96 to 117 atoms): 103 to 212 s each on 16 vCPUs (Intel Xeon).", "rev-vdW-DF2 force constants of an adsorbate by finite differences in the DFT code, 4 runs (117 atoms): 1,260 to 2,575 s each on 16 vCPUs (AMD EPYC, Intel Xeon)."]}